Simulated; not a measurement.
{"formula": "Ba2GdAmO6", "space_group": "Fm-3m", "property": "band gap", "method": {"name": "HSE06, without phonons or spin–orbit coupling", "program": "our DFT code", "known_error": "We have no test on such magnets, and in our tests on four magnetic dioxides of actinides HSE06 missed the measured gap by 0.3 eV on average."}, "notes": ["Whether the gap is direct is judged in the zone of the magnetic cell, which is twice as large as the crystal's primitive cell and folds its bands.", "With americium this gap may depend on the code: in our one test, of its diiodide, VASP's was 0.4 eV narrower than our DFT code's.", "Spin–orbit coupling, which is left out, splits a partly filled f shell, and may change this gap markedly.", "The remaining notes are on the crystal's structure and ground state.", "Nearly all the compounds of Am from which the hull is built are copies of like elements' compounds, so a missing competing phase is likelier than usual.", "A partly filled 5f shell has several states in r²SCAN, and a calculation can end in one that is up to 0.1 eV per atom above the lowest, with another gap and another ranking of the magnetic orders. In our tests against measurement, r²SCAN bound trivalent americium too weakly, by about 0.8 eV for each Am atom, and tetravalent by 0.4. So it can make americium divalent where it really isn't.", "r²SCAN puts the filled 5f levels of americium too high and the empty ones too low, so the real gap may be much wider than r²SCAN's, as it was by 1.5 to 2 eV in our tests of three dioxides.", "r²SCAN can choose the wrong magnetic order, or give one to a crystal that really has none."], "caution": "The crystal's structure or ground state is in some doubt; see the notes after the results.", "structure": {"cell": {"a": 8.731}, "sites": [["Ba", "8c", 0.25, 0.25, 0.25], ["Gd", "4a", 0, 0, 0], ["Am", "4b", 0.5, 0.5, 0.5], ["O", "24e", 0.2575, 0, 0]], "relaxed_in": "r²SCAN", "starting_structure": "a guess, made by putting other elements into another crystal's structure, with its cell estimated from like compounds, by learned potentials and a fit to DFT's volumes"}, "values": {"band_gap_eV": 3.35, "gap_type": "indirect", "least_direct_gap_eV": 3.38, "band_gap_with_spin_orbit_eV": null}, "ground_state": {"method": "r²SCAN", "program": "our DFT code", "energy_above_hull_meV_per_atom": 0, "band_gap_eV": 1.75, "band_gap_with_spin_orbit_eV": 1.43, "magnetic_order": "antiferromagnetic"}, "notes_on_the_results": {"notes": ["HSE06 with spin–orbit coupling isn't set up here for magnets. The change that the coupling makes in r²SCAN would leave a gap of 3.03 eV, but what it does to this partly filled shell there needn't hold in HSE06.", "The remaining notes are on the crystal's structure and ground state.", "The ground state's moments on americium are the spins alone, without the orbital moments that spin–orbit coupling brings. The real moments on americium, and their order, may be quite different, or they may vanish."]}, "run_times": {"this_property": ["Our DFT code, HSE06 single point with band energies, 2 runs (20 atoms, 25 k-points, bands at 4 k-points, spin-polarised): 3.5 to 4.2 min each on 16 vCPUs (Intel Xeon).", "Our DFT code, PBEsol+U single point, 2 runs (20 atoms, 16 k-points, spin-polarised): 14 to 17 s each on 4 vCPUs (Intel Xeon).", "Our DFT code, PBEsol+U search for the lowest filling of the orbitals (20 atoms, 16 k-points, spin-polarised, light settings): 64 s on 4 vCPUs (Intel Xeon).", "Together these used 2.2 vCPU-hours."]}}